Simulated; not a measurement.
{"formula": "YPt3B", "space_group": "P4mm", "property": "relaxed structure and formation energy", "method": {"name": "r²SCAN", "program": "our DFT code", "known_error": "On alloys and other crystals with few anions or none in our tests, it missed measured formation enthalpies by 0.05 eV per atom and volumes by 1.5% on average. Its competing phases and elements may have used one too. Put on one zero, their energies agreed within 0.13 meV per atom in nine of ten, but about one magnetic run in fifty ended in another state."}, "notes": ["A learned potential took the relaxation's first steps, and DFT finished it. No distortion of lower symmetry was looked for, except any that an order of spins or orbitals brings, so the crystal may be unstable against one.", "The values with spin–orbit coupling rest on a further run, with no atom moved. All the others leave it out. In our tests on six compounds, our DFT code and VASP differed by 0.01 eV per atom on average in the coupling's effect on the formation energy.", "The hull is built from a list of measured and predicted phases of these elements, in the same method. Most of those were relaxed by a learned potential and then loosely by DFT, which in a few left the potential's cell as it was.", "In our tests the cohesive energies of 22 transition metals missed by 0.4 eV per atom on average, and a compound carries its elements' errors in proportion.", "The states at the Fermi level are averaged over about 0.1 eV.", "A label such as Pt1 counts that element's sites, in the structure's order.", "The formation energy is relative to hcp Y (ferromagnetic in r²SCAN, unlike the real metal; the moments lower that metal by about 40 meV per Y atom), fcc Pt and α-rhombohedral B."], "values": {"formation_energy_eV_per_atom": -1.007, "energy_above_hull_meV_per_atom": 0, "cohesive_energy_eV_per_atom": 6.48, "band_gap_eV": 0.0, "states_at_fermi_level_per_eV_per_atom": 0.17, "unenhanced_sommerfeld_coefficient_mJ_per_K2_per_mol_of_atoms": 0.39, "density_g_per_cm3": 14.39, "volume_Å3_per_atom": 15.81, "magnetic_order": "none", "formation_energy_with_spin_orbit_eV_per_atom": -0.97, "band_gap_with_spin_orbit_eV": 0.0, "states_at_fermi_level_with_spin_orbit_per_eV_per_atom": 0.17, "dimensions_of_bonding": 3, "is_polar": true, "nearest_neighbours_Å": {"Pt–B": 2.06, "Y–Pt": 2.87}, "neighbours": {"Y": "12 Pt (4 at 2.87, 4 at 3.11 and 4 at 3.31 Å) and 4 B at 3.14 Å", "Pt1": "1 B at 2.06 Å, 4 Pt at 2.83 Å and 4 Y at 2.87 Å", "Pt2": "2 B at 2.21 Å (127° apart), 6 Pt (4 at 2.80 and 2 at 2.83 Å) and 4 Y (2 at 3.11 and 2 at 3.31 Å)", "B": "5 Pt (1 at 2.06 and 4 at 2.21 Å) and 4 Y at 3.14 Å"}, "shortest_distances_of_other_pairs_Å": {"Y–Y": 3.96}, "lowest_mixture_of_other_formulas": [{"formula": "YPt2B", "space_group": "P6_222", "share_of_atoms": 0.4, "formation_energy_eV_per_atom": -1.099, "structure_is_from": "the Materials Project"}, {"formula": "Y2Pt6B", "space_group": "R-3m", "share_of_atoms": 0.3, "formation_energy_eV_per_atom": -1.05, "structure_is_from": "Alexandria"}, {"formula": "YPt6B2", "space_group": "P6/mmm", "share_of_atoms": 0.3, "formation_energy_eV_per_atom": -0.752, "structure_is_by_analogy": true}], "energy_above_that_mixture_meV_per_atom": -26}, "structure": {"cell": {"a": 3.957, "c": 5.049}, "sites": [["Y", "1a", 0, 0, 0], ["Pt", "1b", 0.5, 0.5, 0.1251], ["Pt", "2c", 0.5, 0, 0.5245], ["B", "1b", 0.5, 0.5, 0.7179]], "relaxed_in": "r²SCAN", "before_relaxation": {"source": "a guess, made by putting other elements into another crystal's structure, and relaxing or resizing it with learned potentials", "space_group": "P4mm", "cell": {"a": 3.954, "c": 5.085}, "sites": [["Y", "1a", 0, 0, 0], ["Pt", "1b", 0.5, 0.5, 0.1356], ["Pt", "2c", 0.5, 0, 0.5317], ["B", "1b", 0.5, 0.5, 0.7291]]}}, "notes_on_the_results": {"notes": ["Learned potentials relaxed some other structures of this formula and put them higher, and DFT didn't calculate them. The nearest is in space group Pm-3m, and is estimated to lie about 210 meV per atom higher.", "The relaxed crystal is itself among the listed phases, one built by analogy with a form of CePt₃B.", "No lower state came from starting with parallel spins."]}, "run_times": {"relaxation_and_ground_state": ["The learned potential PET-MAD, first guess at the structure, which DFT may not use (5 atoms): 14 s on 4 vCPUs (Intel Xeon).", "Our DFT code, r²SCAN single point, 5 runs (5 atoms): from 7 s (108 k-points, spin-polarised) to 12 s (1,134 k-points) on 4 vCPUs (AMD EPYC), summing to 44 s.", "Our DFT code, r²SCAN relaxation, 2 runs (5 atoms): 13 s (490 k-points, 6 steps) and 20 s (1,134 k-points, 5 steps) on 4 vCPUs (AMD EPYC).", "Our DFT code, r²SCAN single point with band energies (5 atoms, 588 k-points, bands at 258 k-points): 16 s on 4 vCPUs (AMD EPYC).", "Our DFT code, r²SCAN single point with density of states (5 atoms, 216 k-points, 1,728-point k-mesh for the density of states): 13 s on 4 vCPUs (AMD EPYC).", "Our DFT code, r²SCAN+SOC single point with density of states (5 atoms, 216 k-points, 1,728-point k-mesh for the density of states): 12 s on 16 vCPUs (AMD EPYC).", "Together these used 11 vCPU-minutes."]}}